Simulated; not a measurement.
{"material": "amorphous SiO₂/largely crystalline HfO₂ with an oxide layer of Ba, at 3.6×10¹⁴ cations/cm²", "family": "thinner and thicker dipole layers between amorphous silica and largely crystalline hafnia", "design": {"dopant": "Ba", "codopant": null, "share": 50, "cations": 4}, "added_cations_1e14_per_cm2": {"Ba": 3.63}, "method": "Learned potentials made this structure. NEP89 quenched the two films, and PET-MAD relaxed them, and then, with every mass set to 25 u, melted the middle of the stack at 5000 K, held it at 3200 K for 4.5 ps, cooled it to 1400 K in 9 ps and then to 100 K, and relaxed it. r²SCAN at 500 eV (PAW, Γ point, dipole correction) then relaxed it for up to 12 steps, towards 0.12 eV/Å. Atoms tagged 0 stayed where the potentials put them, and those tagged 2 moved as one body. The undoped stacks' and crystalline oxides' values were calculated beforehand in the DFT code, with the same PAW files. A threshold shift is the vacuum step of a blank, which is the same stack with a layer of HfO₂, less this stack's. The blank's layer has as many cations as this one. What HSE06 adds to the blank is taken from a blank with eight. No cell was tested for whether bonds still join the silica to the hafnia.", "check_against_measurements": "At this dose the method failed its check. With La, Al and Y, mean shifts from the blank were 0.165 V off, where predicting no shift gives 0.166, though the three came out in the measured order. From the stack with no layer, which wasn't the check's zero, they were 0.05 V off. The measured values were interpolated or scaled from other doses, and the other elements and quantities are unchecked at this one. No measured shift was compared for Ba.", "limits": "There is no silicon channel, gate metal or fixed charge, and the layer was put at the interface by hand. The potentials have no explicit long-range electrostatics. PET-MAD's energies favour large dipoles more than r²SCAN's do, so it probably exaggerates differences between layers. The slab's free faces can set its gap. The melt's height is fixed by an assumed volume for each oxide, which the added thickness mostly repeats.", "note": "This is one small glass. Its step scatters from glass to glass by 0.6 to 1.2 V, depending on the layer, so only the mean of many is a prediction. A state's shares are as the DFT code divides it among the atoms, and another division would give other shares.", "zero_of_the_shifts": "The blank only adds HfO₂ to HfO₂, which should shift nothing, yet its vacuum step lies 0.21 ± 0.05 V from that of the stack with no layer, for an unknown cause. So the zero of these shifts is unsure by about that much, and those from the blank were mostly more negative than the measured ones.", "threshold_shift_of_all_cells_V": {"mean": -0.871, "standard_error": 0.087, "cells": 127, "mean_from_the_stack_with_no_layer": -0.658}, "r2SCAN": {"vacuum_step_hafnia_less_silica_eV": -0.318, "slab_gap_eV": 4.059, "highest_filled_state_shares": {"O": 0.94, "Si": 0.03, "Hf": 0.02, "Ba": 0.01}, "lowest_empty_state_shares": {"O": 0.53, "Si": 0.04, "Hf": 0.39, "Ba": 0.05}, "threshold_shift_V": -0.359, "largest_force_left_eV_per_angstrom": 0.101, "dopants": {"Ba": {"effective_coordination_number": 4.83, "oxygen_bond_angstrom": 2.671, "share_of_its_oxygens_on_Si": 0.63, "share_of_its_oxygens_on_Hf": 0.47}}, "Si_O_Si_bridges": 44, "oxygens_on_one_Si": 8, "O_O_bonds": 0}, "structure_from_the_learned_potentials": {"cell_angstrom": [10.5, 10.5, 28.0], "elements": "O Si O Si O O O O O O Si O Si O O O O Si O Si O O O Si O O Si O O O O Si Si Si O O Si O Si O O O O O O O Si Si Si O Si O Si Si O Si O O O O Si O Si Si O O O O O O Si O O Hf O O O O O O O Hf O O Hf O O Hf Hf Hf Hf O O O O O Hf O O O O O Hf O Hf Hf Hf O Hf O Hf Hf O O O Hf O Hf Hf O O O O Hf O O O O O O Hf O O Hf O O Hf O O Hf Hf O O O Ba O Ba O O Ba O Ba", "tags": "10001100010110110101101110011001111100011100111000100111100001000000010011211212221112221112221121211221212112211211211221221222211222112112221111111111", "positions_angstrom": [[1.202, 2.891, 10.501], [8.499, 0.38, 6.444], [6.005, 5.307, 8.036], [9.253, 5.872, 6.979], [7.382, 2.624, 11.939], [6.982, 4.035, 9.919], [2.183, 1.842, 8.225], [8.112, 10.235, 7.887], [0.698, 2.908, 6.304], [6.159, 9.236, 9.649], [9.8, 2.844, 7.152], [10.15, 6.882, 10.869], [0.922, 1.788, 9.36], [5.594, 0.103, 7.418], [2.929, 3.9, 12.111], [8.707, 0.511, 11.352], [1.512, 9.627, 7.894], [6.43, 8.239, 10.986], [10.091, 1.973, 8.488], [8.986, 7.394, 9.809], [4.389, 3.666, 9.819], [7.318, 10.379, 5.432], [6.759, 1.175, 9.622], [4.065, 4.532, 11.18], [5.95, 0.529, 11.99], [7.854, 5.862, 6.147], [1.434, 7.113, 6.13], [0.077, 9.221, 12.075], [2.845, 8.462, 9.84], [1.994, 0.681, 5.864], [9.397, 4.352, 7.518], [0.404, 7.585, 12.175], [9.911, 10.055, 10.839], [1.641, 2.891, 12.11], [10.41, 7.024, 13.582], [4.815, 7.95, 11.404], [5.011, 2.874, 6.229], [5.503, 6.865, 5.929], [4.252, 7.87, 5.937], [7.43, 7.146, 10.241], [2.07, 7.506, 12.069], [0.666, 0.392, 10.16], [9.069, 6.907, 8.243], [4.816, 9.271, 5.221], [9.307, 8.996, 9.788], [3.511, 5.92, 10.558], [7.04, 4.173, 11.564], [2.5, 8.381, 8.285], [2.096, 2.129, 6.62], [8.59, 2.023, 6.422], [3.318, 7.431, 11.046], [5.71, 4.23, 5.648], [5.738, 3.947, 8.913], [0.145, 3.843, 14.637], [7.994, 5.169, 12.276], [7.199, 1.184, 11.233], [0.444, 3.472, 13.066], [1.685, 7.072, 7.749], [0.053, 6.23, 6.011], [9.991, 10.393, 6.138], [1.025, 9.971, 6.363], [5.46, 4.602, 11.992], [6.66, 10.376, 8.6], [6.28, 5.552, 6.435], [3.852, 8.416, 7.404], [5.303, 1.534, 5.347], [3.381, 3.003, 6.195], [5.571, 2.79, 7.774], [1.128, 8.597, 5.535], [2.141, 1.434, 12.511], [5.718, 0.02, 5.795], [2.946, 6.941, 5.444], [4.692, 1.978, 18.286], [8.862, 9.336, 17.255], [6.573, 9.172, 20.959], [7.045, 2.669, 17.57], [0.912, 5.155, 15.24], [6.571, 3.925, 20.96], [10.027, 0.436, 16.941], [8.324, 3.599, 22.771], [8.323, 8.851, 22.772], [4.821, 5.04, 21.254], [2.871, 8.73, 18.314], [0.091, 8.099, 17.649], [10.425, 1.384, 18.612], [10.072, 9.173, 20.956], [1.33, 1.157, 22.719], [8.322, 10.288, 21.246], [1.58, 3.956, 17.121], [3.142, 0.442, 18.389], [8.464, 4.105, 17.046], [10.075, 1.199, 20.765], [4.824, 1.157, 22.718], [3.069, 3.926, 20.961], [4.978, 8.261, 15.017], [1.277, 0.017, 19.197], [4.824, 10.287, 21.247], [8.117, 7.796, 18.506], [1.32, 3.597, 22.779], [2.359, 6.645, 16.786], [9.144, 8.447, 15.505], [6.572, 6.45, 20.769], [3.072, 7.703, 22.351], [9.566, 5.842, 16.843], [3.072, 2.45, 22.346], [5.165, 3.78, 17.677], [10.073, 2.453, 22.347], [10.034, 3.289, 17.949], [0.437, 7.189, 15.621], [1.318, 8.85, 22.773], [1.322, 5.038, 21.254], [9.916, 6.564, 18.662], [8.453, 0.233, 19.094], [3.075, 1.203, 20.759], [1.843, 2.202, 18.101], [3.105, 6.846, 18.61], [4.818, 3.597, 22.775], [6.558, 6.544, 18.592], [3.487, 8.485, 16.197], [10.075, 3.922, 20.96], [8.315, 1.16, 22.716], [1.299, 5.45, 18.926], [1.328, 6.41, 22.723], [1.321, 10.289, 21.246], [6.635, 5.214, 16.998], [3.077, 6.453, 20.766], [3.071, 9.178, 20.964], [10.072, 6.449, 20.769], [8.324, 6.409, 22.724], [0.958, 2.762, 15.56], [6.516, 0.84, 18.495], [6.57, 1.2, 20.76], [4.824, 8.847, 22.772], [6.573, 7.701, 22.351], [3.507, 4.053, 16.731], [8.277, 5.212, 19.087], [10.073, 7.705, 22.348], [7.012, 10.195, 16.953], [4.934, 7.364, 17.828], [6.57, 2.452, 22.344], [8.324, 5.039, 21.251], [4.822, 6.406, 22.728], [4.94, 10.219, 19.165], [4.85, 5.136, 19.125], [6.374, 10.122, 14.373], [1.808, 8.523, 15.088], [3.845, 0.604, 10.716], [7.132, 8.559, 12.367], [3.349, 10.498, 16.453], [0.982, 0.348, 14.632], [9.071, 3.827, 15.112], [7.491, 6.622, 14.113]]}, "structure_after_r2SCAN": {"cell_angstrom": [10.5, 10.5, 28.0], "elements": "O Si O Si O O O O O O Si O Si O O O O Si O Si O O O Si O O Si O O O O Si Si Si O O Si O Si O O O O O O O Si Si Si O Si O Si Si O Si O O O O Si O Si Si O O O O O O Si O O Hf O O O O O O O Hf O O Hf O O Hf Hf Hf Hf O O O O O Hf O O O O O Hf O Hf Hf Hf O Hf O Hf Hf O O O Hf O Hf Hf O O O O Hf O O O O O O Hf O O Hf O O Hf O O Hf Hf O O O Ba O Ba O O Ba O Ba", "tags": "10001100010110110101101110011001111100011100111000100111100001000000010011211212221112221112221121211221212112211211211221221222211222112112221111111111", "positions_angstrom": [[1.293, 2.876, 10.437], [8.499, 0.38, 6.444], [6.005, 5.307, 8.036], [9.253, 5.872, 6.979], [7.452, 2.628, 11.913], [6.997, 4.026, 9.897], [2.183, 1.842, 8.225], [8.112, 10.235, 7.887], [0.698, 2.908, 6.304], [6.173, 9.234, 9.634], [9.8, 2.844, 7.152], [10.213, 6.86, 10.773], [0.929, 1.764, 9.347], [5.594, 0.103, 7.418], [2.966, 3.971, 12.084], [8.755, 0.513, 11.333], [1.512, 9.627, 7.894], [6.484, 8.283, 11.002], [10.091, 1.973, 8.488], [8.997, 7.391, 9.8], [4.405, 3.662, 9.819], [7.318, 10.379, 5.432], [6.796, 1.18, 9.601], [4.139, 4.553, 11.177], [5.979, 0.55, 11.938], [7.854, 5.862, 6.147], [1.434, 7.113, 6.13], [0.118, 9.157, 12.04], [2.916, 8.473, 9.815], [1.994, 0.681, 5.864], [9.397, 4.352, 7.518], [0.482, 7.518, 12.082], [9.934, 10.027, 10.83], [1.8, 2.832, 12.01], [10.565, 6.836, 13.446], [4.876, 8.013, 11.428], [5.011, 2.874, 6.229], [5.503, 6.865, 5.929], [4.252, 7.87, 5.937], [7.446, 7.162, 10.248], [2.138, 7.48, 11.983], [0.676, 0.374, 10.152], [9.069, 6.907, 8.243], [4.816, 9.271, 5.221], [9.315, 8.991, 9.769], [3.672, 5.955, 10.513], [7.108, 4.177, 11.542], [2.5, 8.381, 8.285], [2.096, 2.129, 6.62], [8.59, 2.023, 6.422], [3.418, 7.451, 11.016], [5.71, 4.23, 5.648], [5.738, 3.947, 8.913], [0.455, 3.653, 14.519], [8.068, 5.187, 12.216], [7.252, 1.191, 11.215], [0.558, 3.278, 12.942], [1.685, 7.072, 7.749], [0.053, 6.23, 6.011], [9.991, 10.393, 6.138], [1.025, 9.971, 6.363], [5.528, 4.576, 11.988], [6.66, 10.376, 8.6], [6.28, 5.552, 6.435], [3.852, 8.416, 7.404], [5.303, 1.534, 5.347], [3.381, 3.003, 6.195], [5.571, 2.79, 7.774], [1.128, 8.597, 5.535], [2.413, 1.399, 12.342], [5.718, 0.02, 5.795], [2.946, 6.941, 5.444], [5.145, 1.761, 18.016], [9.276, 9.157, 17.068], [7.064, 8.949, 20.741], [7.493, 2.474, 17.41], [1.269, 4.969, 15.024], [7.061, 3.702, 20.742], [10.483, 0.228, 16.731], [8.814, 3.376, 22.553], [8.814, 8.628, 22.554], [5.312, 4.817, 21.036], [3.343, 8.499, 18.085], [0.531, 7.922, 17.437], [10.907, 1.16, 18.407], [10.562, 8.951, 20.738], [1.82, 0.934, 22.501], [8.812, 10.065, 21.028], [2.017, 3.748, 16.927], [3.618, 0.217, 18.146], [8.897, 3.902, 16.941], [10.566, 0.976, 20.547], [5.314, 0.934, 22.5], [3.56, 3.704, 20.743], [5.324, 8.044, 14.81], [1.765, -0.203, 18.972], [5.314, 10.064, 21.029], [8.567, 7.592, 18.302], [1.811, 3.374, 22.561], [2.792, 6.422, 16.579], [9.508, 8.243, 15.346], [7.063, 6.227, 20.551], [3.562, 7.48, 22.133], [10.029, 5.634, 16.684], [3.562, 2.227, 22.128], [5.607, 3.579, 17.443], [10.563, 2.23, 22.129], [10.499, 3.066, 17.78], [0.76, 6.98, 15.42], [1.808, 8.627, 22.555], [1.813, 4.815, 21.036], [10.384, 6.397, 18.469], [8.93, 0.01, 18.88], [3.565, 0.98, 20.541], [2.314, 1.977, 17.856], [3.581, 6.608, 18.397], [5.309, 3.374, 22.557], [7.016, 6.335, 18.403], [3.812, 8.231, 15.971], [10.566, 3.699, 20.742], [8.806, 0.937, 22.498], [1.773, 5.228, 18.716], [1.819, 6.187, 22.505], [1.812, 10.067, 21.028], [7.082, 5.02, 16.8], [3.567, 6.23, 20.548], [3.561, 8.955, 20.746], [10.562, 6.226, 20.551], [8.815, 6.186, 22.506], [1.356, 2.58, 15.363], [6.978, 0.659, 18.316], [7.061, 0.977, 20.542], [5.314, 8.624, 22.554], [7.064, 7.478, 22.133], [3.946, 3.859, 16.52], [8.752, 5.009, 18.887], [10.563, 7.482, 22.13], [7.444, 10.037, 16.746], [5.406, 7.133, 17.628], [7.061, 2.229, 22.126], [8.815, 4.816, 21.033], [5.313, 6.184, 22.51], [5.414, 10.02, 18.945], [5.315, 4.902, 18.912], [6.298, 10.235, 14.36], [2.136, 8.314, 14.865], [3.976, 0.644, 10.493], [7.23, 8.652, 12.341], [3.823, 10.272, 16.188], [1.311, 0.163, 14.45], [9.411, 3.59, 15.025], [7.622, 6.659, 14.111]]}, "run_times": ["melt and quench of 2 cells with the learned potential PET-MAD, 64 runs (152 atoms): 2,449 to 5,325 s each on 4 vCPUs (AMD EPYC, Intel Xeon).", "r²SCAN relaxation, 127 runs (152 atoms): 85 to 1,193 s each on 16 vCPUs (AMD EPYC, Intel Xeon).", "HSE06 single point, 4 runs (152 atoms): 328 to 542 s each on 16 vCPUs (AMD EPYC)."]}